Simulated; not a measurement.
{"reaction": "Si(OMe)3(OPh) → Si(OMe)3 + OPh", "what": "Loss of OPh from trimethoxy(phenoxy)silane as a radical, in the gas", "ligands": {"OMe": "methoxo", "OPh": "phenoxo"}, "about": "Each species is calculated as one uncharged molecule in vacuum, in its lowest form found, whatever its form in a real solid, liquid or vapour. Molecules are chosen to fill series, and some have never been made.", "series": ["Loss of X from Si(OMe)3X as a radical, in the gas", "Loss of OPh from Si(OPh)Z3 as a radical, in the gas"], "method": {"program": "The DFT code, in Gaussian basis sets, with all electrons and scalar relativity (X2C).", "structures": "Shapes, conformers and spins were searched with the learned potential OrbMol-v2. The lowest few of each spin were then relaxed in PBE0-D3(BJ), which also gave the harmonic vibrations. That used x2c-TZVPPall on C and H, and the energies' basis on other atoms.", "energies": "Single points on those structures, each with a search for lower electronic states, in x2c-TZVPPall (quadruple zeta from K on) with added diffuse functions, and with no counterpoise correction. Open shells are unrestricted, and so is a singlet where that lowers it. Each species has the spin that is lowest in ωB97M-V, which is the main method. ωB97M(2) is a double hybrid.", "CCSD(T)": "On restricted Hartree–Fock orbitals, in x2c-TZVPPall, plus MP2's change on going to x2c-QZVPPall with added diffuse functions. Hf to Hg instead have cc-pwCVTZ-PP and cc-pwCVQZ-PP, with core potentials. The valence is correlated, with any shells just under it, and the rest is frozen. It isn't extrapolated to a complete basis.", "thermal_terms": "An ideal gas at 1 bar, of rigid rotors with PBE0-D3(BJ)'s unscaled harmonic vibrations. The entropy of modes under about 100 cm⁻¹ is damped by Grimme's formula. Only one conformer counts, so entropies and free energies of floppy molecules are rough. All the methods share these terms, and the spin–orbit shift.", "charges_and_bond_orders": "Intrinsic charges and spin populations come from the DFT code's own form of intrinsic atomic orbitals, and bond orders are Wiberg–Mayer indices in similar orbitals.", "spin_orbit_coupling": "Only degenerate radicals' first-order lowering is counted, from their PBE0 orbitals, or for a free atom from the DFT code's built-in PBE atom."}, "check_against_measurements": "This reaction counts as unchecked, as the check had too few cases like it. On 36 measured main-group bond enthalpies (nearly all to H, halogens or alkyls, and none of them to Ga or In), ωB97M-V is off by a mean of 10 kJ/mol (3.1%), and passes the marks that were set beforehand.", "check_of_the_search": "Of 139 random reactions that were searched again, with 2.5 times the effort and other random starts, 0 of 263 species and 2 of 32 saddles came out over 4 kJ/mol lower. The largest fall in a barrier was 41 kJ/mol (13%). The reaction enthalpies moved by a mean of 0.1 kJ/mol (0.04%). That leaves out 1 whose repeat hadn't ended.", "products_less_reactants": {"enthalpy_at_298_K_kJ_per_mol": {"ωB97M-V": 453.5, "PBE0-D3(BJ)": 424.0, "r²SCAN-D4": 414.5, "ωB97M(2)": 450.5, "CCSD(T)": 451.1}, "agreement": "The 5 values agree on its sign. They span 39 kJ/mol, or 9% of ωB97M-V's.", "its_parts_kJ_per_mol": {"ωB97M-V electronic energy": 466.1, "spin–orbit shift": 0.0, "PBE0-D3(BJ) zero-point energy": -13.8, "heating to 298 K": 1.2}, "PBE0-D3(BJ)_entropy_at_298_K_J_per_mol_K": 189, "ωB97M-V_Gibbs_energy_at_1_bar_kJ_per_mol": {"298 K": 397, "500 K": 357, "700 K": 317}, "D3(BJ)_dispersion's_part_of_PBE0's_value_kJ_per_mol": 16.0}, "the_broken_bond_in_PBE0-D3(BJ)": {"ligand": "OPh", "distances_Å": {"Si–O": 1.636}, "bond_order": 0.73, "relaxed_force_constant_N_per_m": 457, "ligand's_intrinsic_charge_e": -0.48, "ligand's_Bader_charge_e": -0.83, "electronic_energy_to_part_the_unrelaxed_fragments_kJ_per_mol": 471, "their_relaxation_afterwards_kJ_per_mol": {"the rest": -6, "the ligand": -29}}, "ceilings_on_the_rate": {"method": "A rough ceiling, as no path was searched: the equilibrium constant, times the rate at which the two products would rejoin if every collision of hard spheres 5 Å across did so, and at most kT/h. A barrier to rejoining, a change of spin or the need to line up makes the real rate lower, perhaps by powers of ten. It's the forward rate alone, in the high-pressure limit, so a small molecule at a reactor's pressure can be far slower, and a surface far faster. The rates aren't checked against measurements, and an error of 10 kJ/mol changes one 8-fold at 300 °C. The methods share their entropies, whose error can be tenfold too, and isn't in the spread.", "200 °C": {"log10_of_the_rate_per_s": {"ωB97M-V": -30.3, "PBE0-D3(BJ)": -27.0, "r²SCAN-D4": -26.0, "ωB97M(2)": -29.9, "CCSD(T)": -30.0}, "spread_across_methods_in_powers_of_ten": 4.3, "in_ωB97M-V": {"set_by": "the products' parting", "ΔH_kJ_per_mol": 452, "log10_of_the_prefactor_of_exp(−ΔH/RT)_per_s": 19.7}}, "300 °C": {"log10_of_the_rate_per_s": {"ωB97M-V": -21.5, "PBE0-D3(BJ)": -18.8, "r²SCAN-D4": -17.9, "ωB97M(2)": -21.2, "CCSD(T)": -21.3}, "spread_across_methods_in_powers_of_ten": 3.6, "in_ωB97M-V": {"set_by": "the products' parting", "ΔH_kJ_per_mol": 451, "log10_of_the_prefactor_of_exp(−ΔH/RT)_per_s": 19.6}}, "400 °C": {"log10_of_the_rate_per_s": {"ωB97M-V": -15.3, "PBE0-D3(BJ)": -13.0, "r²SCAN-D4": -12.3, "ωB97M(2)": -15.1, "CCSD(T)": -15.2}, "spread_across_methods_in_powers_of_ten": 3.0, "in_ωB97M-V": {"set_by": "the products' parting", "ΔH_kJ_per_mol": 450, "log10_of_the_prefactor_of_exp(−ΔH/RT)_per_s": 19.6}}}, "species": [{"species": "Si(OMe)3(OPh)", "name": "trimethoxy(phenoxy)silane", "formula": "C9H14O4Si", "spin": "singlet", "starts_relaxed": {"by the learned potential": 40, "by DFT, until clearly higher": 3}, "in_PBE0-D3(BJ)": {"bonds_to_the_centre": [{"ligand": "OMe", "count": 3, "distances_Å": {"Si–O": 1.621}, "bond_order": 0.78, "relaxed_force_constant_N_per_m": 502, "ligand's_intrinsic_charge_e": -0.45}, {"ligand": "OPh", "count": 1, "distances_Å": {"Si–O": 1.636}, "bond_order": 0.73, "relaxed_force_constant_N_per_m": 457, "ligand's_intrinsic_charge_e": -0.48}], "angles_degrees": {"O–Si–O": [106, 108, 114]}, "centre's_charge_e": {"intrinsic": 1.83, "Bader": 3.28}, "dipole_moment_D": 0.98, "highest_filled_level_eV": -6.58, "orbital_gap_eV": 6.4, "zero_point_energy_kJ_per_mol": 590.7, "entropy_at_298_K_J_per_mol_K": 548, "strongest_harmonic_infrared_bands_[cm⁻¹,km/mol]": [[981, 268], [1152, 598], [1220, 387], [1314, 309], [3031, 176]], "atoms_Å": "Si 0.000 0.000 0.000; C 0.519 0.346 -2.609; O -0.370 0.440 -1.516; H 0.002 0.709 -3.497; H 1.411 0.955 -2.442; H 0.827 -0.689 -2.781; C -1.689 1.795 1.052; O -1.214 0.467 0.966; H -1.986 2.171 0.070; H -0.926 2.457 1.471; H -2.557 1.800 1.711; C -0.837 -2.542 0.090; O 0.204 -1.595 0.193; H -0.414 -3.529 0.272; H -1.286 -2.531 -0.908; H -1.619 -2.349 0.828; C 1.724 0.131 2.658; C 2.509 0.207 3.798; C 3.714 0.892 3.784; C 4.133 1.506 2.612; C 3.358 1.438 1.468; C 2.151 0.750 1.489; O 1.427 0.725 0.340; H 0.784 -0.407 2.673; H 2.171 -0.278 4.706; H 4.322 0.946 4.678; H 5.073 2.043 2.587; H 3.671 1.912 0.546"}}, {"species": "Si(OMe)3", "name": "trimethoxosilicon", "formula": "C3H9O3Si", "spin": "doublet", "⟨S²⟩_in_ωB97M-V": 0.751, "starts_relaxed": {"by the learned potential": 32, "by DFT, until clearly higher": 2}, "in_PBE0-D3(BJ)": {"bonds_to_the_centre": [{"ligand": "OMe", "count": 3, "distances_Å": {"Si–O": 1.635}, "bond_order": 0.82, "relaxed_force_constant_N_per_m": 456, "ligand's_intrinsic_charge_e": -0.45}], "angles_degrees": {"O–Si–O": [108]}, "centre's_charge_e": {"intrinsic": 1.34, "Bader": 2.45}, "centre's_intrinsic_spin_population": 0.73, "dipole_moment_D": 0.55, "highest_filled_level_eV": -5.62, "orbital_gap_eV": 3.81, "zero_point_energy_kJ_per_mol": 335.6, "entropy_at_298_K_J_per_mol_K": 427, "strongest_harmonic_infrared_bands_[cm⁻¹,km/mol]": [[823, 181], [1141, 726], [1209, 246], [3029, 204], [3098, 80]], "atoms_Å": "Si 0.000 0.000 0.000; C 1.445 -1.307 1.879; O 1.193 -0.985 0.527; H 1.682 -0.411 2.458; H 2.299 -1.983 1.908; H 0.588 -1.808 2.337; C 0.248 -0.805 -2.572; O 0.193 0.224 -1.608; H 0.373 -0.341 -3.551; H 1.093 -1.473 -2.386; H -0.674 -1.394 -2.581; C -0.594 2.602 0.453; O 0.165 1.447 0.743; H -0.453 2.915 -0.584; H -1.661 2.433 0.629; H -0.255 3.400 1.113"}}, {"species": "OPh", "name": "phenoxyl radical", "formula": "C6H5O", "smiles": "[O]c1ccccc1", "spin": "doublet", "⟨S²⟩_in_ωB97M-V": 0.799}], "run_times": ["search over shapes, conformers and spins, with the learned potential OrbMol-v2, 3 runs (12 to 28 atoms): 22 to 207 s each on 4 vCPUs (AMD EPYC).", "PBE0-D3(BJ) relaxations and vibrations, in the DFT code (28 atoms): 233 s on 16 vCPUs (AMD EPYC).", "single points in four functionals, with PBE0's charges and bond orders, in the DFT code (28 atoms): 138 s on 16 vCPUs (AMD EPYC).", "PBE0-D3(BJ) relaxations and vibrations, in the DFT code (16 atoms): 60 s on 8 vCPUs (AMD EPYC).", "single points in four functionals, with PBE0's charges and bond orders, in the DFT code (16 atoms): 38 s on 8 vCPUs (AMD EPYC).", "PBE0-D3(BJ) relaxations and vibrations, in the DFT code (12 atoms): 124 s on 4 vCPUs (AMD EPYC).", "single points in four functionals, with PBE0's charges and bond orders, in the DFT code (12 atoms): 112 s on 4 vCPUs (AMD EPYC).", "CCSD(T) in a triple-zeta basis, and MP2 in a quadruple-zeta one, in the DFT code (28 atoms): 58 s on one H200.", "CCSD(T) in a triple-zeta basis, and MP2 in a quadruple-zeta one, in the DFT code, 2 runs (12 to 16 atoms): 214 to 532 s each on 16 vCPUs (AMD EPYC).", "PBE0-D3(BJ) single points of the two unrelaxed fragments, in the DFT code (16 atoms): 11 s on 8 vCPUs (AMD EPYC)."]}